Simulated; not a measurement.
{"formula": "C4H14Br4N2Sn", "space_group": "P2_1/c", "property": "band gap", "method": {"name": "HSE06, without phonons or spin–orbit coupling, but for the values that name the coupling", "program": "dft", "known_error": ""}, "notes": ["HSE06's band edges were sought on its k-mesh, at points where the ground state's bands lie at or near their edges, and where its own levels pointed to a narrower gap. So a place that symmetry doesn't fix is usually taken from those bands, and is only rough.", "The change that spin–orbit coupling makes to the gap is from HSE06 made self-consistent with it.", "If this is a halide perovskite, its gap with the coupling is far too narrow: in our tests by 0.5 eV with germanium, and in static cubic cells by 1.1 to 2.1 with tin and 1.5 with lead.", "Coordinates of k are in the reciprocal axes of the conventional cell."], "values": {"band_gap_eV": 3.76, "gap_type": "indirect", "valence_top_at": "zone-boundary point k = (0.5, 0, 0)", "conduction_bottom_at": "near k = (0.21, 0.03, −0.51)", "least_direct_gap_eV": 3.87, "least_direct_gap_at": "near k = (0.2, 0, −0.47)", "band_gap_with_spin_orbit_eV": 3.73, "least_direct_gap_with_spin_orbit_eV": 3.84}, "structure": {"cell": {"a": 6.492, "b": 11.888, "c": 8.13, "beta": 95.46}, "sites": [["N", "4e", 0.2581, 0.078, 0.1687], ["H", "4e", 0.1204, 0.1115, 0.3878], ["H", "4e", 0.1809, 0.2497, 0.1702], ["H", "4e", 0.2163, 0.528, 0.8713], ["H", "4e", 0.3187, 0.2062, 0.0015], ["H", "4e", 0.3921, 0.0858, 0.4142], ["H", "4e", 0.3799, 0.0305, 0.1367], ["H", "4e", 0.4515, 0.22, 0.2022], ["Sn", "2a", 0, 0, 0], ["C", "4e", 0.2453, 0.0604, 0.3474], ["C", "4e", 0.305, 0.1966, 0.1332], ["Br", "4e", 0.1652, 0.6914, 0.5926], ["Br", "4e", 0.2518, 0.0124, 0.7686]], "relaxed_in": "r²SCAN+rVV10", "starting_structure": "a measured one from the Crystallography Open Database"}, "ground_state": {"method": "r²SCAN+rVV10", "program": "dft", "energy_above_hull_meV_per_atom": 106, "band_gap_eV": 2.98, "band_gap_with_spin_orbit_eV": 2.95, "magnetic_order": "none"}, "run_times": {"this_property": ["HSE06 single point with band energies (50 atoms, 18 k-points, bands at 8 k-points): 43 s on 32 vCPUs (Intel Xeon).", "HSE06 single point with band energies (50 atoms, 6 k-points, bands at 3 k-points): 13 s on 16 vCPUs (AMD EPYC).", "HSE06+SOC single point with band energies (50 atoms, 6 k-points, bands at 3 k-points): 1.9 min on 32 vCPUs (Intel Xeon).", "Together these used 87 vCPU-minutes."]}}